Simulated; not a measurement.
{"formula": "ZnGa3Al2", "space_group": "P-1", "property": "optical response and colour of a metal", "method": {"name": "r²SCAN", "program": "dft", "known_error": "In our tests on 21 metals, its reflectance near 633 nm missed the measured one by 4 percentage points in the median, but by 19 to 28 in copper, TiN and AuAl₂, and in an earlier test by 38 in VN."}, "notes": ["The spectrum is that of independent particles, without local fields or spin–orbit coupling. The free electrons' damping isn't calculated, but taken as 0.1 eV. The transitions between bands are smeared by 0.1 eV, and their lifetimes, which would smooth peaks and dips, are left out.", "A reflectance is a flat surface's at normal incidence, and the colour is that of its mirror reflection in daylight. They and ε are means over polarisations. The film is free-standing and has that mean ε, and the sunlight is AM1.5G. The sphere is far smaller than the wavelength, and a value for a range is a mean over photon energy. The dip is the lowest clear local minimum from 390 to 750 nm, and its place is only rough.", "The lowest plasmon is taken as the first energy at which ε₁ rises through zero with an ε₂ under 2, or under 5 if that zero is sharp. The strongest peak of energy loss can lie far higher. Over 8 eV ε₁ often grazes zero, so the plasmon can be many eV wide, and another zero could have counted. Its energy hasn't been tested against measurement.", "The remaining notes are on the crystal's structure and ground state.", "The crystal's structure is within 0.1 Å of space group C2/m."], "caution": "The crystal's structure or ground state is in some doubt; see the notes after the results.", "structure": {"cell": {"a": 3.07, "b": 4.485, "c": 7.478, "alpha": 92.49, "beta": 101.46, "gamma": 90.3}, "sites": [["Zn", "1a", 0, 0, 0], ["Ga", "1e", 0.5, 0.5, 0], ["Ga", "2i", 0.1574, 0.3311, 0.3225], ["Al", "2i", 0.342, 0.1679, 0.675]], "relaxed_in": "r²SCAN", "starting_structure": "a calculated one from the Alexandria database"}, "values": {"unscreened_plasma_energy_of_free_electrons_eV": 10.29, "least_unscreened_plasma_energy_over_polarisations_eV": 9.59, "polarisation_of_plasmon_and_onset": "in the direction in which the crystal conducts best", "lowest_plasmon_eV": 14.14, "interband_onset_eV": null, "reflectance_percent": {"450 nm": 89, "550 nm": 86, "633 nm": 82, "650 nm": 82}, "permittivity_at_633_nm": {"ε1": -38, "ε2": 34}, "dip_in_reflectance": {"wavelength_nm": 640, "reflectance_percent": 82}, "interband_ε2": {"0.5 eV": 153, "0.75 eV": 120, "1 eV": 70, "1.25 eV": 45, "1.5 eV": 35, "2 eV": 34, "3 eV": 8.2, "5 eV": 1.4}, "plasmonic_quality_−ε1/ε2_at_633_nm": 1.1, "colour_CIELAB": {"L*": 94, "a*": -1, "b*": -2, "C*": 2}, "sunlight_absorbed_by_an_opaque_piece_percent": 12, "daylight_through_a_10_nm_film_percent": 7, "width_of_hyperbolic_range_eV": 0.0, "absorption_of_a_small_sphere_in_water_um2_per_um3": {"400 to 700 nm": 3.3, "700 to 1350 nm": 1.0}, "mean_interband_ε2_from_800_to_2500_nm": 79}, "ground_state": {"method": "r²SCAN", "program": "dft", "energy_above_hull_meV_per_atom": 113, "magnetic_order": "none"}, "notes_on_the_results": {"notes": ["The free electrons' plasma energy is 10.29 eV (11.1 along a, 10.2 perpendicular to the ab plane and 9.6 along b). The plasmon is given for light polarised in the direction in which the crystal conducts best. With the transitions between bands, the lowest plasmon lies at 14.14 eV, where that polarisation's ε₁ rises through zero and ε₂, with the free electrons' part, is 0.16.", "For light polarised in the direction in which the crystal conducts best, the ε₂ of the transitions between bands is already over 1 at 0.3 eV, the lowest energy that is looked at, so no onset is given. A clear window, in which it stays under 1 just above the plasmon, is looked for only where the plasmon lies under 5 eV.", "At 633 nm, by axis, ε is −51 + 26i along a, −43 + 33i at 29° from c and −20 + 44i at 24° from b. Depending on the polarisation, the reflectance runs from 74 to 89%, a contrast of 15 points.", "The absorption of a small sphere of it in water has no strong, clear peak between 0.5 and 5 eV, but rises to 25 μm² per μm³ by 5 eV. The sphere's plasmon needs ε₁ near −3.5 and a small ε₂.", "The remaining notes are on the crystal's structure and ground state.", "Started from a learned potential's guess instead, DFT relaxes the crystal into another form, with space group P2/m and 16.40 Å³ per atom, which is 10 meV per atom lower, and which the energy above the hull doesn't count."]}, "run_times": {"this_property": ["r²SCAN single point with independent-particle optics (6 atoms, 600 k-points, 300-point k-mesh for the optics, 63 bands, k·p interpolation between the k-points): 97 s on 16 vCPUs (AMD EPYC)."]}}